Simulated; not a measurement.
{"formula": "Sb2S3", "space_group": "P-1", "property": "point defect", "of": {"defect": "interstitial S"}, "method": {"name": "r²SCAN+rVV10 supercell at one k-point, searched from several starting structures in PBEsol, corrected for its size, and set against HSE06's band edges", "program": "VASP 6.6.1, with our DFT code for the band edges and the permittivity, and pydefect 0.10.1 for the correction"}, "notes": ["Charges from +4 to −2 were calculated, in a supercell of 60 atoms whose images lie 10.9 Å apart. There, at one mean-value k-point, away from Γ, VASP relaxed 27 defect structures with PBEsol, and then, with r²SCAN+rVV10, the best at each charge that the defect held. A relaxation stops, often at its first step in the second functional, once it is predicted to gain under 4 meV more in the first or 8 meV in the second, and that gain is counted. One that runs out of steps may have up to 50 meV left. The size correction (after Kumagai and Oba) uses a static permittivity of 8.0 to 12.2 by axis.", "Each charge's spin was chosen at a k-point that splits degenerate levels, and in PBEsol unless another came close there, so a higher one may be the true one. Only its likeliest places were calculated, so a lower one may have been missed. Only the nearest neighbours are listed, so longer bonds may be left out.", "The remaining notes are on the crystal's structure and ground state.", "The gap in r²SCAN+rVV10 is typically 20 to 30% too narrow, by our tests."], "caution": "Some of these results are doubtful; see the notes after them.", "values": {"stable_charges": null, "transition_levels": null, "formation_energy_with_fermi_level_at_valence_band_top_eV": null, "formation_energy_with_fermi_level_in_mid_gap_eV": null}, "structure": {"cell": {"a": 6.211, "b": 8.804, "c": 10.501, "alpha": 100.19, "beta": 97.85, "gamma": 89.09}, "sites": [["Sb", "2i", 0.0624, 0.1378, 0.1507], ["Sb", "2i", 0.1632, 0.8184, 0.3454], ["Sb", "2i", 0.42, 0.6965, 0.6632], ["Sb", "2i", 0.3882, 0.3664, 0.8343], ["S", "2i", 0.0593, 0.0904, 0.3766], ["S", "2i", 0.0383, 0.27, 0.8752], ["S", "2i", 0.2321, 0.394, 0.2366], ["S", "2i", 0.2777, 0.4308, 0.6141], ["S", "2i", 0.3106, 0.7678, 0.8841], ["S", "2i", 0.4879, 0.892, 0.2608]], "relaxed_in": "r²SCAN+rVV10", "starting_structure": "a guess, made by putting other elements into another crystal's structure, and relaxing or resizing it with learned potentials"}, "ground_state": {"method": "r²SCAN+rVV10", "program": "our DFT code", "energy_above_hull_meV_per_atom": 39, "magnetic_order": "none"}, "notes_on_the_results": {"notes": ["The band edges are HSE06's, by our DFT code, 2.4 eV apart. Aligned by the mean electrostatic potential, HSE06's valence-band top lies 0.32 eV below r²SCAN+rVV10's, and its conduction-band bottom 0.18 eV above r²SCAN+rVV10's, whose gap is 1.94 eV with the supercell's settings. These values leave out spin–orbit coupling, which narrows the ground state's gap by 0.03 eV. Unless it is said below, a deep level stays put while those edges move, so its depth changes by that edge's shift.", "The defect's levels aren't settled, since at a charge of +4 and +2 the whole cell rearranged. Started from the same rearrangement, the perfect supercell gains nothing that matters in PBEsol, so the rearrangement is the defect's own, and reaches too far for this cell.", "The study goes on without counting those runs of the defect, so none of the numbers below is settled. As the Fermi level rises through the gap, the defect's charge goes from +2 to 0, then −2. (+2/0) lies 0.35 eV above the valence-band top and 2.09 eV below the conduction-band bottom. It takes more than one electron at once, but there the charge +1 lies 0.04 eV higher, so near that a negative U isn't shown. (0/−2) lies 1.94 eV above the valence-band top and 0.50 eV below the conduction-band bottom. It takes more than one electron at once (negative U), and there the charge −1 lies 0.46 eV higher.", "At a charge of −2, it has 2 Sb at 2.48 to 2.59 Å, and one S atom has moved 0.9 Å away from it. At a charge of 0, it has 1 S at 2.05 Å and 1 Sb at 2.48 Å, and one S atom has moved 1.0 Å away from it. At a charge of +2, it has 2 S at 2.05 to 2.08 Å, and one Sb atom has moved 1.2 Å away from it.", "Formation energy, not settled: 0.72 eV with the Fermi level in mid-gap (0.01 eV at the valence-band top and −0.28 eV at the conduction-band bottom), under the conditions of growth that favour the defect most, with a chemical potential, counted from the element at 0 K, of −0.15 eV for S, in equilibrium with solid SbS₂ (structure by analogy). Under the conditions that favour it least, it costs 0.29 eV more. Where the energy is below zero, the defect would form until it had moved the Fermi level.", "At a charge of −2 the defect can capture a hole from the valence-band top, which frees 1.48 eV. Its luminescence isn't settled, since its levels aren't, so these numbers are only for information. The atoms then move, by 8.8 amu^½ Å in mass-weighted distance, and give 0.55 eV to phonons, so the emission peaks at 0.93 eV. Of that relaxation, 0.06 eV is the correction for the cell's size, mostly for the ions' polarisation beyond it. The motion and its forces are only those within the cell. By the forces that set off that motion, the phonons' mean energy is 14 meV, and so the Huang–Rhys factor is 40. That makes the band 0.20 eV wide at half its height in the cold, and 0.40 eV at 300 K. The two states' parabolas cross 0.40 eV up, which is the classical barrier to capture without light. Any error in HSE06's gap passes into these energies. This capture is at the level (−1/−2), 1.48 eV above the valence-band top and 0.96 eV below the conduction-band bottom. That isn't among the levels above, since the state at a charge of −1 misses being stable by 0.46 eV where it comes nearest. In that state, with one unpaired electron and 78% of the atoms' spin on two S, it has 3 Sb at 2.56 to 3.01 Å and 1 S at 2.61 Å.", "At a charge of +4, +2 and −2 at least one starting structure didn't settle, or rearranged the whole cell, and is left out.", "These further numbers aren't settled. States at a charge of +4 and +2 aren't counted, since the whole cell rearranged. If they are counted, then by r²SCAN+rVV10's own states, at +4, +3, +2, +1, 0, −1 and −2, (+2/0) lies 0.37 eV above the valence-band top, and the uncounted state at a charge of +4 misses being stable by 0.61 eV.", "The remaining notes are on the crystal's structure and ground state.", "The crystal lies 39 meV per atom above another structure of this formula, one from the Materials Project in space group Pnma, whose strongest bonds, judged by their lengths, form chains."], "on_the_method": {"known_error": "This sort of defect wasn't checked systematically, but donors' levels deeper than 0.1 eV were 0.4 eV from measured ones on average, and anion vacancies' 0.6 eV; formation energies were 0.5 eV off for Schottky and Frenkel pairs, nearly all in halides, and a like calculation of neutral oxygen vacancies was 0.8 eV off."}}, "run_times": {"this_property": ["Our DFT code, r²SCAN single point (20 atoms, 24 k-points): 18 s on 4 vCPUs (AMD EPYC).", "Our DFT code, r²SCAN single point (20 atoms, 72 k-points): 14 s on 16 vCPUs (AMD EPYC).", "Our DFT code, r²SCAN single point with band energies, 3 runs (20 atoms, 24 k-points): from 9 s (bands at 15 k-points) to 14 s (bands at 45 k-points) on 16 vCPUs (AMD EPYC), summing to 36 s.", "Our DFT code, HSE06 single point with band energies (20 atoms, 24 k-points, bands at 4 k-points): 4.2 min on 32 vCPUs (AMD EPYC).", "Our DFT code, r²SCAN single point with band energies (20 atoms, 40 k-points, bands at 4 k-points): 11 s on 16 vCPUs (AMD EPYC).", "Our DFT code, r²SCAN DFPT Γ-point phonons, permittivity and Born charges with their ground state (20 atoms, 36 k-points, further k-points of its own for the field's response): 2.2 min on 16 vCPUs (AMD EPYC).", "pydefect, finite-size charge corrections, 33 runs: 2 to 4 s each on 4 vCPUs, summing to 77 s.", "Its runs, timed or not, include those on the perfect crystal, and any on an element, but not those behind its hull of competing phases."]}}